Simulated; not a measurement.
{"formula": "NbTe2", "space_group": "Fmm2", "property": "magnetic moments under pressure", "method": {"name": "r²SCAN+rVV10, from cells of slightly less and more volume with the shape and atoms relaxed, at 0 K", "program": "dft", "known_error": "In our tests of r²SCAN on three strongly magnetic metals, the net moment's fall with pressure was within 12% of the measured one in two of them, but three times too small in YFe₂, and in 29 crystals whose d ln m/d ln V was 1 or more, another meta-GGA found no magnetic order in half, and typically differed by a factor of two in the rest."}, "notes": ["Its molecules, chains or layers are only weakly bound to one another, so the modulus, and any slope per GPa, is rough.", "The values leave out spin–orbit coupling.", "The remaining notes are on the crystal's structure and ground state.", "r²SCAN+rVV10 can give a metal moments that are too large, or that the real one lacks, and can choose the wrong order."], "caution": "Some of these results are doubtful; see the notes after them.", "values": {"log_moment_slope_with_log_volume": 2.09, "hydrostatic_bulk_modulus_GPa": 23.4}, "structure": {"cell": {"a": 3.721, "b": 14.172, "c": 6.39}, "sites": [["Nb", "4a", 0, 0, 0], ["Te", "8c", 0, 0.1285, 0.3344]], "relaxed_in": "r²SCAN+rVV10", "starting_structure": "a calculated one from the Alexandria database"}, "ground_state": {"method": "r²SCAN+rVV10", "program": "dft", "energy_above_hull_meV_per_atom": 11, "magnetic_order": "ferromagnetic", "kind_of_order_is_decided_in_this_method": false}, "notes_on_the_results": {"notes": ["With 2% less and more volume (steps of 0.02 in ln V), and the shape and atoms relaxed, in the same magnetic order, the pressure changes by +0.53 and −0.41 GPa, which is a bulk modulus of 23.4 GPa. Each 1% of volume changes a by 0.08%, b by 0.76% and c by 0.16%.", "The integral of the spin density's size, which is 0.34 μB per atom, changes by −4.18% when squeezed and by +4.19% when stretched, so d ln m/d ln V is 2.09. The net moment changes by −0.035 and +0.035 μB per formula unit.", "In this method a strain lowers the structure's energy, so it is mechanically unstable, and these results are for it with its symmetry kept.", "The remaining notes are on the crystal's structure and ground state.", "The crystal lies 11 meV per atom above another structure of this formula, a measured one (COD 2310357) in space group C2/m.", "The magnetic order is undecided, since the lowest states are too close to rank with confidence."]}, "run_times": {"this_property": ["r²SCAN+rVV10 relaxation in a fixed cell, 8 runs (3 atoms, 2,592 k-points, spin-polarised): from 18 s (3 steps) to 68 s (1 step) on 16 vCPUs, summing to 5.6 min."]}}